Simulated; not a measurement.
{"formula": "Tm2ZnS4", "space_group": "Pnma", "property": "the band gap in LAK, TASK, mTASK or HLE17, semilocal stand-ins for a hybrid", "method": {"name": "a meta-GGA made for gaps, starting from the crystal as relaxed in r²SCAN", "program": "VASP 6.6.1", "settings": {"functional": "HLE17"}, "run_in": "HLE17", "in_general": "Each meta-GGA is self-consistent on the ground state's structure and magnetic order, without spin–orbit coupling. Against measured gaps, our mean signed errors for s–p semiconductors and for insulators over 4.5 eV were: TASK +0.1 and −0.5 eV, mTASK +0.4 and +0.5, LAK −0.2 and −2.4, HLE17 −0.3 and −1.7, and r²SCAN −0.6 and −2.5. All were low for oxides with empty d shells, and TASK averaged −0.7 in oxides and fluorides. VASP gives the levels, and our own scripts find the band edges. Any check in GPAW calls Libxc through a wrapper of our own for LAK and HLE17, and makes some of its PAW files afresh.", "caveats": ["HLE17's authors scaled its exchange and correlation empirically, partly to match semiconductors' measured band gaps, and this crystal may have been among those used.", "Our PAW files hold the 4f electrons of Tm in the core, as those of a trivalent ion, so its 4f moments and levels are left out unless a method treats that shell by name."]}, "structure": {"cell": {"a": 13.311, "b": 7.748, "c": 6.253}, "sites": [["Tm", "4a", 0, 0, 0], ["Tm", "4c", 0.2345, 0.25, 0.4962], ["Zn", "4c", 0.4084, 0.25, 0.912], ["S", "4c", 0.0707, 0.25, 0.7442], ["S", "4c", 0.4099, 0.25, 0.2761], ["S", "8d", 0.1681, 0.5121, 0.2436]], "relaxed_in": "r²SCAN", "starting_structure": "a measured one from the Crystallography Open Database"}, "values": {"band_gap_in_HLE17_in_eV": 2.99, "excess_of_the_least_direct_gap_over_the_band_gap_in_HLE17_in_eV": 0}, "notes_on_the_results": {"notes": ["Band gap in HLE17, by VASP, on the structure that r²SCAN gave: 2.99 eV, direct, at Γ.", "Band gap in r²SCAN itself, by our DFT code in the ground state: 2.78 eV, direct, at Γ."]}, "run_times": {"this_calculation": ["VASP, HLE17 ground state and band-edge search (28 atoms, 18 k-points): 17 min on 16 vCPUs (AMD EPYC)."]}}